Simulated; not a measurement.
{"formula": "Sc3Pd2Al3", "space_group": "P-62m", "property": "relaxed structure and formation energy", "method": {"name": "r²SCAN", "program": "dft", "known_error": "On alloys and other crystals with few anions or none in our tests, it missed measured formation enthalpies by 0.05 eV per atom and volumes by 1.5% on average. Its competing phases and elements may have used any of our builds. Put on one zero, their energies agreed within 0.13 meV per atom in nine of ten, but about one magnetic run in fifty ended in another state."}, "notes": ["A learned potential took the relaxation's first steps, and DFT finished it. No distortion of lower symmetry was looked for, except any that an order of spins or orbitals brings, so the crystal may be unstable against one.", "The hull is built from a list of measured and predicted phases of these elements, in the same method. Most of those were relaxed by a learned potential and then loosely by DFT, which in a few left the potential's cell as it was.", "In our tests the cohesive energies of 22 transition metals missed by 0.4 eV per atom on average, and a compound carries its elements' errors in proportion.", "The states at the Fermi level are averaged over about 0.1 eV.", "The formation energy is relative to hcp Sc (ferromagnetic in r²SCAN, unlike the real metal; the moments lower that metal by about 40 meV per Sc atom), fcc Pd (ferromagnetic in r²SCAN, unlike the real metal; the moments lower that metal by about 10 meV per Pd atom) and fcc Al.", "Our list of phases has no other structure of this formula, so none was compared."], "structure": {"cell": {"a": 7.121, "c": 3.367}, "sites": [["Sc", "3f", 0.4135, 0, 0], ["Pd", "2d", "1/3", "2/3", 0.5], ["Al", "3g", 0.7705, 0, 0.5]], "relaxed_in": "r²SCAN", "before_relaxation": {"source": "a calculated one from the Alexandria database", "space_group": "P-62m", "cell": {"a": 7.137, "c": 3.392}, "sites": [["Sc", "3f", 0.4098, 0, 0], ["Pd", "2d", "1/3", "2/3", 0.5], ["Al", "3g", 0.7696, 0, 0.5]]}}, "values": {"formation_energy_eV_per_atom": -0.702, "energy_above_hull_meV_per_atom": 107, "cohesive_energy_eV_per_atom": 4.58, "band_gap_eV": 0.0, "states_at_fermi_level_per_eV_per_atom": 0.6, "unenhanced_sommerfeld_coefficient_mJ_per_K2_per_mol_of_atoms": 1.42, "density_g_per_cm3": 4.81, "volume_Å3_per_atom": 18.48, "magnetic_order": "none", "dimensions_of_bonding": 3, "is_polar": false, "nearest_neighbours_Å": {"Sc–Pd": 2.73, "Pd–Al": 2.82}, "neighbours": {"Sc": "4 Pd at 2.73 Å, 6 Al (2 at 3.05 and 4 at 3.06 Å) and 2 Sc at 3.37 Å", "Pd": "6 Sc at 2.73 Å and 3 Al at 2.82 Å", "Al": "2 Pd at 2.82 Å, 2 Al at 2.83 Å and 6 Sc (2 at 3.05 and 4 at 3.06 Å)"}, "shortest_distances_of_other_pairs_Å": {"Pd–Pd": 3.37}, "lowest_mixture_of_other_formulas": [{"formula": "Sc6Pd5Al7", "space_group": "P6_3/mcm", "share_of_atoms": 0.711, "formation_energy_eV_per_atom": -0.864, "structure_is_by_analogy": true}, {"formula": "Sc11Pd4Al9", "space_group": "Cmmm", "share_of_atoms": 0.263, "formation_energy_eV_per_atom": -0.677, "structure_is_from": "Alexandria"}, {"formula": "Sc2Pd", "space_group": "Fd-3m", "share_of_atoms": 0.026, "formation_energy_eV_per_atom": -0.662, "structure_is_from": "the Materials Project"}], "energy_above_that_mixture_meV_per_atom": 107}, "notes_on_the_results": {"notes": ["No lower state came from starting with parallel or opposed spins."]}, "run_times": {"relaxation_and_ground_state": ["The learned potential PET-MAD, first guess at the structure, which DFT may not use (8 atoms): 16 s on 4 vCPUs (AMD EPYC).", "r²SCAN single point, 11 runs: from 8 s (8 atoms, 275 k-points, light settings) to 38 s (16 atoms, 150 k-points, spin-polarised, light settings) on 4 vCPUs (Intel Xeon), summing to 3.0 min.", "r²SCAN single point, 3 runs (16 atoms, spin-polarised, light settings): from 27 s to 29 s (both of those: 216 k-points) on 16 vCPUs (Intel Xeon), summing to 84 s.", "r²SCAN relaxation (8 atoms, 297 k-points, 4 steps): 20 s on 4 vCPUs (Intel Xeon).", "r²SCAN single point with band energies (8 atoms, 432 k-points, bands at 144 k-points): 28 s on 4 vCPUs (Intel Xeon).", "Together these used 39 vCPU-minutes."]}}